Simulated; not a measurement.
{"reaction": "InMe2(OtBu) → InMe(OtBu) + Me", "what": "Loss of Me from (tert-butoxo)dimethylindium as a radical, in the gas", "ligands": {"Me": "methyl", "OtBu": "tert-butoxo"}, "about": "Each species is calculated as one uncharged molecule in vacuum, in its lowest form found, whatever its form in a real solid, liquid or vapour. Molecules are chosen to fill series, and some have never been made.", "series": ["Loss of Me from MMe2(OtBu) as a radical, in the gas", "Loss of X from In(OtBu)X2 as a radical, in the gas", "Loss of Me from InMe2Z as a radical, in the gas"], "method": {"program": "The DFT code, in Gaussian basis sets, with all electrons and scalar relativity (X2C).", "structures": "Shapes, conformers and spins were searched with the learned potential OrbMol-v2. The lowest few of each spin were then relaxed in PBE0-D3(BJ), which also gave the harmonic vibrations. That used x2c-TZVPPall on C and H, and the energies' basis on other atoms.", "energies": "Single points on those structures, each with a search for lower electronic states, in x2c-TZVPPall (quadruple zeta from K on) with added diffuse functions, and with no counterpoise correction. Open shells are unrestricted, and so is a singlet where that lowers it. Each species has the spin that is lowest in ωB97M-V, which is the main method. ωB97M(2) is a double hybrid.", "CCSD(T)": "On restricted Hartree–Fock orbitals, in x2c-TZVPPall, plus MP2's change on going to x2c-QZVPPall with added diffuse functions. Hf to Hg instead have cc-pwCVTZ-PP and cc-pwCVQZ-PP, with core potentials. The valence is correlated, with any shells just under it, and the rest is frozen. It isn't extrapolated to a complete basis.", "thermal_terms": "An ideal gas at 1 bar, of rigid rotors with PBE0-D3(BJ)'s unscaled harmonic vibrations. The entropy of modes under about 100 cm⁻¹ is damped by Grimme's formula. Only one conformer counts, so entropies and free energies of floppy molecules are rough. All the methods share these terms, and the spin–orbit shift.", "charges_and_bond_orders": "Intrinsic charges and spin populations come from the DFT code's own form of intrinsic atomic orbitals, and bond orders are Wiberg–Mayer indices in similar orbitals.", "spin_orbit_coupling": "Its shift is that of self-consistent two-component PBE0, in a triple-zeta basis with spin–orbit core potentials on heavy atoms. A light degenerate radical has its first-order lowering instead, and a free F, Cl or Br atom has its hydride's shift plus that lowering (an atom's from the DFT code's built-in PBE atom)."}, "check_against_measurements": "This reaction counts as unchecked, as the check had too few cases like it. On 36 measured main-group bond enthalpies (nearly all to H, halogens or alkyls, and none of them to Ga or In), ωB97M-V is off by a mean of 10 kJ/mol (3.1%), and passes the marks that were set beforehand.", "check_of_the_search": "Of 139 random reactions that were searched again, with 2.5 times the effort and other random starts, 0 of 263 species and 2 of 32 saddles came out over 4 kJ/mol lower. The largest fall in a barrier was 41 kJ/mol (13%). The reaction enthalpies moved by a mean of 0.1 kJ/mol (0.04%). That leaves out 1 whose repeat hadn't ended.", "products_less_reactants": {"enthalpy_at_298_K_kJ_per_mol": {"ωB97M-V": 263.6, "PBE0-D3(BJ)": 248.0, "r²SCAN-D4": 228.3, "ωB97M(2)": 262.7, "CCSD(T)": 258.3}, "agreement": "The 5 values agree on its sign. They span 35 kJ/mol, or 13% of ωB97M-V's.", "its_parts_kJ_per_mol": {"ωB97M-V electronic energy": 277.3, "spin–orbit shift": 0.1, "PBE0-D3(BJ) zero-point energy": -18.0, "heating to 298 K": 4.2}, "PBE0-D3(BJ)_entropy_at_298_K_J_per_mol_K": 160, "ωB97M-V_Gibbs_energy_at_1_bar_kJ_per_mol": {"298 K": 216, "500 K": 182, "700 K": 149}, "D3(BJ)_dispersion's_part_of_PBE0's_value_kJ_per_mol": 6.9}, "the_broken_bond_in_PBE0-D3(BJ)": {"ligand": "Me", "distances_Å": {"In–C": 2.148}, "bond_order": 0.84, "relaxed_force_constant_N_per_m": 191, "ligand's_intrinsic_charge_e": -0.3, "ligand's_Bader_charge_e": -0.36, "electronic_energy_to_part_the_unrelaxed_fragments_kJ_per_mol": 296, "their_relaxation_afterwards_kJ_per_mol": {"the rest": -3, "the ligand": -32}}, "ceilings_on_the_rate": {"method": "A rough ceiling, as no path was searched: the equilibrium constant, times the rate at which the two products would rejoin if every collision of hard spheres 5 Å across did so, and at most kT/h. A barrier to rejoining, a change of spin or the need to line up makes the real rate lower, perhaps by powers of ten. It's the forward rate alone, in the high-pressure limit, so a small molecule at a reactor's pressure can be far slower, and a surface far faster. The rates aren't checked against measurements, and an error of 10 kJ/mol changes one 8-fold at 300 °C. The methods share their entropies, whose error can be tenfold too, and isn't in the spread.", "200 °C": {"log10_of_the_rate_per_s": {"ωB97M-V": -10.6, "PBE0-D3(BJ)": -8.9, "r²SCAN-D4": -6.7, "ωB97M(2)": -10.5, "CCSD(T)": -10.0}, "spread_across_methods_in_powers_of_ten": 3.9, "in_ωB97M-V": {"set_by": "the products' parting", "ΔH_kJ_per_mol": 264, "log10_of_the_prefactor_of_exp(−ΔH/RT)_per_s": 18.5}}, "300 °C": {"log10_of_the_rate_per_s": {"ωB97M-V": -5.6, "PBE0-D3(BJ)": -4.1, "r²SCAN-D4": -2.3, "ωB97M(2)": -5.5, "CCSD(T)": -5.1}, "spread_across_methods_in_powers_of_ten": 3.2, "in_ωB97M-V": {"set_by": "the products' parting", "ΔH_kJ_per_mol": 263, "log10_of_the_prefactor_of_exp(−ΔH/RT)_per_s": 18.4}}, "400 °C": {"log10_of_the_rate_per_s": {"ωB97M-V": -2.0, "PBE0-D3(BJ)": -0.8, "r²SCAN-D4": 0.7, "ωB97M(2)": -1.9, "CCSD(T)": -1.6}, "spread_across_methods_in_powers_of_ten": 2.7, "in_ωB97M-V": {"set_by": "the products' parting", "ΔH_kJ_per_mol": 262, "log10_of_the_prefactor_of_exp(−ΔH/RT)_per_s": 18.4}}}, "species": [{"species": "InMe2(OtBu)", "name": "(tert-butoxo)dimethylindium", "formula": "C6H15InO", "spin": "singlet", "starts_relaxed": {"by the learned potential": 32, "by DFT, until clearly higher": 1}, "in_PBE0-D3(BJ)": {"bonds_to_the_centre": [{"ligand": "Me", "count": 2, "distances_Å": {"In–C": 2.139}, "bond_order": 0.87, "relaxed_force_constant_N_per_m": 199, "ligand's_intrinsic_charge_e": -0.29}, {"ligand": "OtBu", "count": 1, "distances_Å": {"In–O": 2.007}, "bond_order": 0.76, "relaxed_force_constant_N_per_m": 259, "ligand's_intrinsic_charge_e": -0.49}], "angles_degrees": {"C–In–C": [136], "C–In–O": [106, 118]}, "centre's_charge_e": {"intrinsic": 1.09, "Bader": 1.39}, "dipole_moment_D": 1.99, "highest_filled_level_eV": -6.96, "orbital_gap_eV": 6.18, "zero_point_energy_kJ_per_mol": 514.4, "entropy_at_298_K_J_per_mol_K": 474, "strongest_harmonic_infrared_bands_[cm⁻¹,km/mol]": [[743, 91], [1004, 127], [1231, 158], [3113, 68], [3130, 96]], "atoms_Å": "In 0.000 0.000 0.000; C 1.393 0.796 -1.415; H 0.839 1.272 -2.225; H 2.071 1.522 -0.969; H 1.968 -0.028 -1.837; C -0.497 0.389 2.053; H -0.065 -0.393 2.680; H -0.104 1.352 2.375; H -1.578 0.377 2.188; C -3.260 -1.471 -0.177; C -2.010 -2.294 -0.477; C -1.557 -3.030 0.781; C -2.313 -3.303 -1.579; O -0.985 -1.461 -0.960; H -3.062 -0.747 0.617; H -4.091 -2.102 0.148; H -3.569 -0.926 -1.072; H -1.357 -2.322 1.591; H -0.642 -3.588 0.573; H -2.316 -3.731 1.134; H -2.618 -2.780 -2.487; H -1.417 -3.883 -1.807; H -3.110 -3.991 -1.286"}}, {"species": "InMe(OtBu)", "name": "(tert-butoxo)(methyl)indium", "formula": "C5H12InO", "spin": "doublet", "⟨S²⟩_in_ωB97M-V": 0.757, "starts_relaxed": {"by the learned potential": 32, "by DFT, until clearly higher": 2}, "in_PBE0-D3(BJ)": {"bonds_to_the_centre": [{"ligand": "Me", "count": 1, "distances_Å": {"In–C": 2.205}, "bond_order": 0.88, "relaxed_force_constant_N_per_m": 134, "ligand's_intrinsic_charge_e": -0.25}, {"ligand": "OtBu", "count": 1, "distances_Å": {"In–O": 2.017}, "bond_order": 0.82, "relaxed_force_constant_N_per_m": 237, "ligand's_intrinsic_charge_e": -0.45}], "angles_degrees": {"C–In–O": [108]}, "centre's_charge_e": {"intrinsic": 0.7, "Bader": 0.94}, "centre's_intrinsic_spin_population": 0.61, "dipole_moment_D": 1.33, "highest_filled_level_eV": -5.47, "orbital_gap_eV": 2.68, "zero_point_energy_kJ_per_mol": 418.2, "entropy_at_298_K_J_per_mol_K": 439, "strongest_harmonic_infrared_bands_[cm⁻¹,km/mol]": [[997, 105], [1226, 166], [1380, 46], [3106, 83], [3129, 76]], "atoms_Å": "In 0.000 0.000 0.000; C -0.756 1.261 -1.643; H 0.112 1.765 -2.068; H -1.205 0.596 -2.380; H -1.487 1.976 -1.276; C 3.131 -1.088 1.319; C 2.571 -1.748 0.062; C 1.820 -3.023 0.435; C 3.709 -2.080 -0.898; O 1.718 -0.859 -0.614; H 2.320 -0.853 2.015; H 3.841 -1.738 1.835; H 3.640 -0.159 1.057; H 1.007 -2.793 1.129; H 2.477 -3.753 0.914; H 1.392 -3.477 -0.460; H 4.423 -2.771 -0.442; H 3.310 -2.537 -1.804; H 4.237 -1.167 -1.179"}}, {"species": "Me", "name": "methyl radical", "formula": "CH3", "smiles": "[CH3]", "spin": "doublet", "⟨S²⟩_in_ωB97M-V": 0.753}], "run_times": ["search over shapes, conformers and spins, with the learned potential OrbMol-v2, 3 runs (4 to 23 atoms): 14 to 223 s each on 4 vCPUs (AMD EPYC).", "PBE0-D3(BJ) relaxations and vibrations, in the DFT code, 2 runs (19 to 23 atoms): 210 to 349 s each on 8 vCPUs (AMD EPYC).", "single points in four functionals, with PBE0's charges and bond orders, in the DFT code, 2 runs (19 to 23 atoms): 118 to 182 s each on 8 vCPUs (AMD EPYC).", "PBE0-D3(BJ) relaxations and vibrations, in the DFT code (4 atoms): 14 s on 4 vCPUs (Intel Xeon).", "single points in four functionals, with PBE0's charges and bond orders, in the DFT code (4 atoms): 15 s on 4 vCPUs (AMD EPYC).", "PBE0 single points without and with spin–orbit coupling, in the DFT code, 2 runs (19 to 23 atoms): 22 to 71 s each on 8 vCPUs (AMD EPYC).", "CCSD(T) in a triple-zeta basis, and MP2 in a quadruple-zeta one, in the DFT code, 2 runs (19 to 23 atoms): 455 to 986 s each on 32 vCPUs (AMD EPYC).", "CCSD(T) in a triple-zeta basis, and MP2 in a quadruple-zeta one, in the DFT code, in which at least one calculation stopped for want of memory (19 atoms): 268 s on 16 vCPUs (AMD EPYC).", "PBE0 single points without and with spin–orbit coupling, in the DFT code (4 atoms): 3 s on 4 vCPUs (AMD EPYC).", "CCSD(T) in a triple-zeta basis, and MP2 in a quadruple-zeta one, in the DFT code (4 atoms): 4 s on 4 vCPUs (AMD EPYC).", "PBE0-D3(BJ) single points of the two unrelaxed fragments, in the DFT code (19 atoms): 8 s on 8 vCPUs (AMD EPYC)."]}